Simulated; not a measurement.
{"formula": "Ba11In6O3", "space_group": "I4/mcm", "property": "relaxed structure and formation energy", "method": {"name": "r²SCAN", "program": "dft", "known_error": "On alloys and other crystals with few anions or none in our tests, it missed measured formation enthalpies by 0.05 eV per atom and volumes by 1.5% on average."}, "notes": ["A learned potential took the relaxation's first steps, and DFT finished it. No distortion of lower symmetry was looked for, except any that an order of spins or orbitals brings, so the crystal may be unstable against one.", "The hull is built from a list of measured and predicted phases of these elements, in the same method. Most of those were relaxed by a learned potential and then loosely by DFT, which in a few left the potential's cell as it was.", "The states at the Fermi level are averaged over about 0.1 eV.", "A label such as Ba1 counts that element's sites, in the structure's order.", "The formation energy is relative to bcc Ba, tetragonal In and O₂ molecules.", "Our list of phases has no other structure of this formula, so none was compared."], "values": {"formation_energy_eV_per_atom": -1.215, "energy_above_hull_meV_per_atom": 0, "cohesive_energy_eV_per_atom": 3.48, "band_gap_eV": 0.0, "states_at_fermi_level_per_eV_per_atom": 0.66, "unenhanced_sommerfeld_coefficient_mJ_per_K2_per_mol_of_atoms": 1.55, "density_g_per_cm3": 5.56, "volume_Å3_per_atom": 33.59, "magnetic_order": "none", "dimensions_of_bonding": 3, "is_polar": false, "nearest_neighbours_Å": {"Ba–O": 2.71, "In–In": 2.87}, "neighbours": {"Ba1": "2 O at 2.80 Å (180° apart) and 4 In at 3.76 Å", "Ba2": "2 O at 2.83 Å (163° apart) and 3 In (2 at 3.58 and 1 at 3.61 Å)", "Ba3": "2 O at 2.71 and 2.76 Å (180° apart), 4 In (2 at 3.86 and 2 at 3.87 Å) and 8 Ba at 3.88 to 3.93 Å", "Ba4": "1 O at 2.77 Å and 3 In (1 at 3.58 and 2 at 3.63 Å)", "In1": "3 In (1 at 2.87 and 2 at 3.13 Å) and 3 Ba (2 at 3.58 and 1 at 3.61 Å)", "In2": "1 In at 3.13 Å and 8 Ba at 3.58 to 3.87 Å", "O1 and O2": "6 Ba at 2.71 to 2.83 Å [OBa₆ octahedron]"}, "lowest_mixture_of_other_formulas": [{"formula": "Ba3InO", "space_group": "Pm-3m", "share_of_atoms": 0.5, "formation_energy_eV_per_atom": -1.4, "structure_is_from": "OQMD"}, {"formula": "BaIn", "space_group": "Cmcm", "share_of_atoms": 0.4, "formation_energy_eV_per_atom": -0.579, "structure_is_from": "the Materials Project"}, {"formula": "BaO", "space_group": "Fm-3m", "share_of_atoms": 0.1, "formation_energy_eV_per_atom": -2.759, "structure_is_from": "the Materials Project"}], "energy_above_that_mixture_meV_per_atom": -7}, "structure": {"cell": {"a": 15.485, "c": 11.207}, "sites": [["Ba", "4c", 0, 0, 0], ["Ba", "8h", 0.2305, 0.7305, 0], ["Ba", "16i", 0.1261, 0.1261, 0.25], ["Ba", "16l", 0.1257, 0.6257, 0.2967], ["In", "8h", 0.0655, 0.5655, 0], ["In", "16k", 0.0007, 0.7571, 0], ["O", "4a", 0, 0, 0.25], ["O", "8e", 0.25, 0.25, 0.25]], "relaxed_in": "r²SCAN", "before_relaxation": {"source": "a calculated one from the Materials Project", "space_group": "I4/mcm", "cell": {"a": 15.577, "c": 11.245}, "sites": [["Ba", "4c", 0, 0, 0], ["Ba", "8h", 0.2301, 0.7301, 0], ["Ba", "16i", 0.1262, 0.1262, 0.25], ["Ba", "16l", 0.1251, 0.6251, 0.2983], ["In", "8h", 0.0657, 0.5657, 0], ["In", "16k", 0.0006, 0.7573, 0], ["O", "4a", 0, 0, 0.25], ["O", "8e", 0.25, 0.25, 0.25]]}}, "notes_on_the_results": {"notes": ["The relaxed crystal is itself among the listed phases, one from the Materials Project, and the Materials Project or the COD lists a sample in its space group.", "No lower state came from starting with parallel or opposed spins."]}, "run_times": {"relaxation_and_ground_state": ["The learned potential PET-MAD, first guess at the structure, which DFT may not use (40 atoms): 19 s on 4 vCPUs (Intel Xeon).", "r²SCAN single point, 11 runs: from 28 s (40 atoms, 2×2×2 k-mesh, spin-polarised) to 9.4 min (80 atoms, 16 k-points, spin-polarised, light settings) on 16 vCPUs, summing to 30 min.", "r²SCAN relaxation, 2 runs (40 atoms, 32 k-points, spin-polarised, 7 steps): 5.1 to 13 min each on 16 vCPUs.", "r²SCAN single point with band energies (40 atoms, 45 k-points, bands at 36 k-points): 99 s on 16 vCPUs (Intel Xeon).", "Together these used 13 vCPU-hours."]}}